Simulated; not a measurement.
{"formula": "MnPdRhSe4", "space_group": "Cm", "property": "band gap", "method": {"name": "HSE06, without phonons or spin–orbit coupling", "program": "dft", "known_error": "In our tests HSE06 left no gap in two magnets that are measured to have one of about 1 eV or more."}, "notes": ["The calculation keeps the crystal's symmetry, so it could miss a gap that needs orbitals or charges to order, or atoms to pair.", "The remaining notes are on the crystal's structure and ground state.", "A non-collinear magnetic order, of which none was calculated, may be lower.", "Without a U, r²SCAN can turn an insulating sulfide or selenide with moments into a metal, as r²SCAN did GaV₄S₈ in our tests, though most such metals had no gap in HSE06 either.", "r²SCAN can give a metal moments that are too large, or that the real one lacks, and can choose the wrong order."], "structure": {"cell": {"a": 13.092, "b": 3.756, "c": 6.523, "beta": 119.51}, "sites": [["Mn", "2a", 0, 0, 0], ["Pd", "2a", 0.2541, 0, 0.2731], ["Rh", "2a", 0.7443, 0, 0.7373], ["Se", "2a", 0.13, 0, 0.4772], ["Se", "2a", 0.3634, 0, 0.0305], ["Se", "2a", 0.6291, 0, 0.9611], ["Se", "2a", 0.869, 0, 0.548]], "relaxed_in": "r²SCAN", "starting_structure": "a calculated one from the Open Quantum Materials Database"}, "values": {"band_gap_eV": 0.0}, "ground_state": {"method": "r²SCAN", "program": "dft", "energy_above_hull_meV_per_atom": 85, "band_gap_eV": 0.0, "magnetic_order": "antiferromagnetic"}, "run_times": {"this_property": ["HSE06 single point with band energies (14 atoms, 48 k-points, bands at 7 k-points, spin-polarised): 36 min on 16 vCPUs (AMD EPYC).", "PBEsol+U single point, 2 runs (14 atoms, 12 k-points, spin-polarised): 9 to 11 s each on 4 vCPUs (AMD EPYC).", "PBEsol+U search for the lowest filling of the orbitals (14 atoms, 12 k-points, spin-polarised, light settings): 37 s on 4 vCPUs (AMD EPYC).", "HSE06 single point with band energies (14 atoms, 48 k-points, bands at 7 k-points, spin-polarised): 2.6 min on 16 vCPUs (AMD EPYC).", "Together these used 10 vCPU-hours."]}}